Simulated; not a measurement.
{"material": "HfNi₂Ga on AlGaAs₂(110)", "family": "metallic compounds on III–V and II–VI semiconductors", "design": {"semiconductor": "AlGaAs2", "face": "(110)", "contact": "HfNi2Ga"}, "name": "HfNi₂Ga on AlGaAs₂(110)", "semiconductor": "AlGaAs2", "semiconductor_face": "(110)", "contact": "HfNi2Ga", "contact_structure": "relaxed from COD 1523077", "contact_space_group": "Fm-3m", "spin": "none, so any magnetic order is left out", "terminating_element": null, "segregated_element": null, "method": "Periodic cells of alternating semiconductor and contact, each with two interfaces and its own orientation of the contact, which takes the strain. The learned potential PET-MAD chose each cell's endings and arrangement. Our DFT code then relaxed all but the semiconductor's middle in r²SCAN (PAW, 480 eV). A barrier joins r²SCAN's Fermi level to the bulk's HSE06 band edges through the electrostatic potential in that middle, with spin–orbit coupling in the valence edge. It and the interface energy are means of the cell's two interfaces. The interface energy is against the bulk semiconductor and the strained contact, whose strain energy is the learned potential's, at the chemical potentials given, which are in the middle of any range that is left free, and against the pure element for any added atoms. That with no reservoir has each cell at the potentials that favour it least, of those that the two crystals allow with the difference between the two mixed elements held as given. A relaxation has settled once its forces are under 0.12 eV/Å and the next step promises under 0.03 eV, or once they are under 0.35 eV/Å and two steps have gained under 0.03 eV.", "check_against_measurements": {"summary": "This method failed its comparison with measurements on such contacts. Against 47 published barriers of cleanly laid contacts on III–V crystals, nearly all pure metals and two on an antimony-covered face, it was 0.30 eV off (root mean square), and 0.19 eV too low on average. The difference between two contacts on one crystal was 0.22 eV off, which is worse than the 0.17 eV of predicting none, though the difference between two semiconductors under one metal did beat that. These compounds, the ordered alloys and interface energies are unchecked. So these values are this method's, and aren't known to be a real contact's.", "properties": {}}, "notes": ["arsenic's chemical potential is against its layers as r²SCAN relaxed them, which lie much further apart than in grey arsenic", "every interface is clean and at 0 K; the search lets the outer 3 to 4 Å of each crystal mix, which for a reactive metal can take up most or all of the contact, as that may be only 11 Å thick", "the search is short and can miss the lowest arrangement, and the barriers have no image lowering or band bending", "the k-mesh is shifted to leave out the zone's centre, so states at a band's very edge aren't sampled; a negative barrier means that the Fermi level lies in the band, and its size is rough", "VASP supplied the band edges' small steps from the k-mesh to the true extrema, and the spin–orbit shift", "the two mixed elements' chemical potentials differ as the energies of formation of AlAs and GaAs do, or as nearly as the contact allows", "AlGaAs₂ is an ordered crystal, which stands for the alloy with equal parts", "a parent compound's calculated gap is 0.2 to 0.4 eV too narrow, so this crystal's is probably narrower than the real alloy's"], "electron_barrier_eV": 0.72, "hole_barrier_eV": 1.02, "hse06_band_gap_eV": 1.74, "interface_energy_J_per_m2": 0.72, "interface_energy_with_no_reservoir_J_per_m2": 1.0, "values_are": "means over the cells", "cells_without_a_result": 0, "barrier_standard_error_eV": 0.17, "barrier_standard_error_is": "from these cells' scatter", "chemical_potentials_against_the_elements_eV": {"Al": -0.79, "Ga": -0.45, "As": -0.45, "Hf": -0.88, "Ni": -0.44}, "cells": [{"contact_face": "(100)", "contact_strains_percent": [-0.0, -5.9], "area_angstrom2": 68.3, "formula": "Al18As42Ga40Hf20Ni33", "electron_barrier_eV": 0.94, "hole_barrier_eV": 0.8, "interface_energy_J_per_m2": 0.84, "rough_electron_barriers_at_the_semiconductors_upper_and_lower_faces_from_the_field_in_its_middle_eV": [1.09, 0.78], "k_mesh": [6, 2, 1], "largest_force_eV_per_angstrom": 0.081, "relaxation_settled": true, "thickest_mixed_layer_angstrom": 0.6, "contact_atoms": 72, "contact_atoms_over_3.6_angstrom_from_the_semiconductors": 49, "structure_from_the_learned_potential": {"lattice_angstrom": [[0.0, 5.667, 0.0], [-12.044, 0.0, 0.0], [0.58, 0.361, 41.978]], "species": ["Ga", "Ga", "Hf", "Hf", "Ga", "Ga", "Hf", "Hf", "Ni", "Ni", "Ni", "Ni", "Ni", "Ni", "Ni", "Ni", "Ga", "Ga", "Ga", "Ga", "Hf", "Hf", "Hf", "Hf", "Ni", "As", "As", "Ga", "Ga", "As", "Ga", "Al", "As", "Al", "As", "Al", "As", "As", "As", "Ga", "As", "Ga", "Ga", "Al", "Al", "Al", "As", "As", "As", "Ga", "As", "Ga", "As", "Ga", "As", "Al", "Al", "Al", "As", "As", "As", "Ga", "As", "Ga", "As", "Ga", "As", "Al", "Al", "Al", "As", "As", "As", "Ga", "As", "Ga", "As", "Ga", "As", "Al", "Al", "Al", "As", "As", "As", "Ga", "As", "Ga", "As", "Ga", "As", "As", "As", "As", "Al", "Al", "Al", "Ga", "Ga", "Ga", "As", "As", "As", "As", "As", "Hf", "Hf", "Hf", "Hf", "Ga", "As", "Ga", "Ga", "Ni", "Ni", "Ni", "Ni", "Ni", "Ni", "Ni", "Ni", "Ga", "Ga", "Ga", "Hf", "Hf", "Hf", "Hf", "Ga", "Ni", "Ni", "Ni", "Ni", "Ni", "Ni", "Ni", "Ni", "Ga", "Ga", "Ga", "Ga", "Hf", "Hf", "Hf", "Hf", "Ni", "Ni", "Ni", "Ni", "Ni", "Ni", "Ni", "Ni"], "cartesian_positions_angstrom": [[-11.686, 2.107, -19.685], [-2.595, 4.921, -19.621], [-11.625, 4.935, -19.678], [-2.653, 2.096, -19.648], [-5.632, 2.102, -19.542], [-8.689, 4.929, -19.582], [-8.702, 2.102, -19.589], [-5.631, 4.937, -19.531], [-1.098, 0.706, -18.071], [-1.104, 3.496, -18.068], [-3.969, 0.589, -18.003], [-10.331, 0.803, -18.008], [-4.017, 3.597, -17.968], [-7.186, 3.548, -17.982], [-10.304, 3.419, -17.96], [-7.215, 0.661, -17.971], [-11.739, 4.888, -16.715], [-2.578, 2.159, -16.685], [-8.687, 2.171, -16.585], [-5.596, 4.85, -16.535], [-5.564, 2.009, -16.512], [-8.821, 5.007, -16.451], [-2.554, 5.021, -16.287], [-11.734, 2.054, -16.211], [-7.162, 3.516, -15.245], [-1.9, 1.402, -14.318], [-9.901, 1.336, -14.235], [-11.914, 5.408, -14.255], [-4.347, 5.652, -14.21], [-6.182, 1.687, -13.888], [-7.746, 5.425, -13.912], [-2.062, 2.821, -12.205], [-12.016, 4.148, -12.167], [-9.954, 2.754, -12.118], [-4.029, 4.315, -12.104], [-6.008, 2.909, -11.83], [-8.038, 4.239, -11.829], [-1.995, 1.437, -10.148], [-10.061, 1.414, -10.066], [-0.004, 5.633, -10.12], [-6.0, 1.387, -9.947], [-3.98, 5.663, -10.037], [-8.054, 5.695, -9.898], [-1.992, 2.809, -8.063], [-10.065, 2.828, -8.037], [-6.002, 2.846, -7.996], [-0.012, 4.254, -8.069], [-3.985, 4.235, -8.037], [-8.04, 4.21, -7.976], [-8.029, 0.0, -6.022], [-10.037, 1.422, -6.022], [-4.015, 0.0, -6.022], [-6.022, 1.422, -6.022], [0.0, 0.0, -6.022], [-2.007, 1.422, -6.022], [-10.037, 2.833, -4.015], [-6.022, 2.833, -4.015], [-2.007, 2.833, -4.015], [-8.029, 4.245, -4.015], [-4.015, 4.245, -4.015], [0.0, 4.245, -4.015], [-8.029, 0.0, -2.007], [-10.037, 1.422, -2.007], [-4.015, 0.0, -2.007], [-6.022, 1.422, -2.007], [0.0, 0.0, -2.007], [-2.007, 1.422, -2.007], [-10.037, 2.833, 0.0], [-6.022, 2.833, 0.0], [-2.007, 2.833, 0.0], [-8.029, 4.245, 0.0], [-4.015, 4.245, 0.0], [0.0, 4.245, 0.0], [-8.029, 0.0, 2.007], [-10.037, 1.422, 2.007], [-4.015, 0.0, 2.007], [-6.022, 1.422, 2.007], [0.0, 0.0, 2.007], [-2.007, 1.422, 2.007], [-10.037, 2.833, 4.015], [-6.022, 2.833, 4.015], [-2.007, 2.833, 4.015], [-8.029, 4.245, 4.015], [-4.015, 4.245, 4.015], [0.0, 4.245, 4.015], [-8.029, 0.0, 6.022], [-10.037, 1.422, 6.022], [-4.015, 0.0, 6.022], [-6.022, 1.422, 6.022], [0.0, 0.0, 6.022], [-2.007, 1.422, 6.022], [-12.027, 4.19, 7.936], [-4.036, 4.232, 7.998], [-8.029, 4.252, 8.03], [-2.022, 2.834, 8.071], [-9.98, 2.785, 8.096], [-6.061, 2.807, 8.07], [-12.009, 5.853, 9.679], [-4.066, 5.855, 9.814], [-8.007, 5.458, 10.163], [-2.003, 1.491, 10.22], [-10.017, 1.464, 10.211], [-6.083, 1.492, 10.154], [-0.099, 4.089, 11.41], [-3.792, 3.998, 11.517], [-8.138, 5.306, 12.886], [-1.922, 5.543, 12.676], [-10.768, 2.386, 12.768], [-5.491, 2.43, 12.687], [-1.79, 2.594, 12.986], [-8.126, 2.486, 13.24], [-10.988, 5.261, 13.28], [-5.26, 5.308, 13.1], [-3.663, 1.192, 14.152], [-0.404, 1.142, 14.455], [-3.467, 3.913, 14.08], [-9.573, 3.881, 14.684], [-6.653, 3.926, 14.619], [-9.549, 1.011, 14.689], [-0.492, 3.881, 14.613], [-6.661, 0.98, 14.637], [-2.046, 5.324, 15.901], [-11.094, 2.471, 16.138], [-5.061, 2.465, 15.959], [-2.19, 2.478, 15.926], [-4.9, 5.285, 15.982], [-11.116, 5.311, 16.233], [-8.058, 2.445, 16.265], [-8.067, 5.281, 16.198], [-0.736, 1.121, 17.546], [-9.578, 3.883, 17.751], [-6.387, 0.972, 17.572], [-3.562, 3.845, 17.678], [-3.55, 1.066, 17.641], [-0.737, 3.826, 17.559], [-9.578, 1.03, 17.779], [-6.392, 3.92, 17.575], [-2.093, 2.464, 19.257], [-11.124, 5.292, 19.232], [-8.017, 2.459, 19.252], [-5.035, 5.288, 19.26], [-5.08, 2.447, 19.26], [-2.056, 5.303, 19.213], [-11.173, 2.46, 19.193], [-7.972, 5.292, 19.233], [-0.565, 3.893, 20.82], [-9.55, 1.055, 20.722], [-6.55, 3.867, 20.887], [-3.588, 1.014, 20.832], [-3.595, 3.898, 20.819], [-0.567, 1.031, 20.832], [-9.554, 3.867, 20.722], [-6.564, 1.048, 20.91]]}, "structure_relaxed_in_r2scan": {"lattice_angstrom": [[0.0, 5.667, 0.0], [-12.044, 0.0, 0.0], [0.574, 0.347, 42.103]], "species": ["Ga", "Ga", "Hf", "Hf", "Ga", "Ga", "Hf", "Hf", "Ni", "Ni", "Ni", "Ni", "Ni", "Ni", "Ni", "Ni", "Ga", "Ga", "Ga", "Ga", "Hf", "Hf", "Hf", "Hf", "Ni", "As", "As", "Ga", "Ga", "As", "Ga", "Al", "As", "Al", "As", "Al", "As", "As", "As", "Ga", "As", "Ga", "Ga", "Al", "Al", "Al", "As", "As", "As", "Ga", "As", "Ga", "As", "Ga", "As", "Al", "Al", "Al", "As", "As", "As", "Ga", "As", "Ga", "As", "Ga", "As", "Al", "Al", "Al", "As", "As", "As", "Ga", "As", "Ga", "As", "Ga", "As", "Al", "Al", "Al", "As", "As", "As", "Ga", "As", "Ga", "As", "Ga", "As", "As", "As", "As", "Al", "Al", "Al", "Ga", "Ga", "Ga", "As", "As", "As", "As", "As", "Hf", "Hf", "Hf", "Hf", "Ga", "As", "Ga", "Ga", "Ni", "Ni", "Ni", "Ni", "Ni", "Ni", "Ni", "Ni", "Ga", "Ga", "Ga", "Hf", "Hf", "Hf", "Hf", "Ga", "Ni", "Ni", "Ni", "Ni", "Ni", "Ni", "Ni", "Ni", "Ga", "Ga", "Ga", "Ga", "Hf", "Hf", "Hf", "Hf", "Ni", "Ni", "Ni", "Ni", "Ni", "Ni", "Ni", "Ni"], "cartesian_positions_angstrom": [[-11.685, 2.102, -19.724], [-2.591, 4.913, -19.654], [-11.638, 4.932, -19.681], [-2.637, 2.085, -19.641], [-5.618, 2.098, -19.504], [-8.694, 4.926, -19.605], [-8.724, 2.098, -19.632], [-5.602, 4.928, -19.514], [-1.108, 0.679, -18.043], [-1.107, 3.493, -18.046], [-3.881, 0.534, -17.964], [-10.364, 0.817, -18.012], [-3.952, 3.632, -17.942], [-7.207, 3.538, -17.987], [-10.348, 3.374, -17.964], [-7.25, 0.648, -18.008], [-11.724, 4.859, -16.661], [-2.586, 2.16, -16.646], [-8.708, 2.146, -16.617], [-5.585, 4.84, -16.584], [-5.532, 1.994, -16.526], [-8.85, 4.978, -16.461], [-2.509, 5.004, -16.208], [-11.74, 2.032, -16.193], [-7.15, 3.502, -15.333], [-1.916, 1.42, -14.29], [-9.872, 1.344, -14.226], [-11.914, 5.442, -14.226], [-4.402, 5.63, -14.219], [-6.213, 1.696, -13.906], [-7.728, 5.379, -13.926], [-2.057, 2.83, -12.2], [-12.009, 4.16, -12.144], [-9.948, 2.756, -12.127], [-4.032, 4.328, -12.096], [-6.009, 2.911, -11.848], [-8.039, 4.249, -11.813], [-1.991, 1.445, -10.135], [-10.065, 1.424, -10.06], [-0.001, 5.64, -10.114], [-6.004, 1.397, -9.949], [-3.982, 5.68, -10.037], [-8.056, 5.709, -9.9], [-1.992, 2.814, -8.06], [-10.068, 2.837, -8.036], [-6.002, 2.852, -7.996], [-0.015, 4.264, -8.062], [-3.985, 4.247, -8.038], [-8.04, 4.223, -7.975], [-8.029, 0.0, -6.022], [-10.037, 1.422, -6.022], [-4.015, 0.0, -6.022], [-6.022, 1.422, -6.022], [0.0, 0.0, -6.022], [-2.007, 1.422, -6.022], [-10.037, 2.833, -4.015], [-6.022, 2.833, -4.015], [-2.007, 2.833, -4.015], [-8.029, 4.245, -4.015], [-4.015, 4.245, -4.015], [0.0, 4.245, -4.015], [-8.029, 0.0, -2.007], [-10.037, 1.422, -2.007], [-4.015, 0.0, -2.007], [-6.022, 1.422, -2.007], [0.0, 0.0, -2.007], [-2.007, 1.422, -2.007], [-10.037, 2.833, 0.0], [-6.022, 2.833, 0.0], [-2.007, 2.833, 0.0], [-8.029, 4.245, 0.0], [-4.015, 4.245, 0.0], [0.0, 4.245, 0.0], [-8.029, 0.0, 2.007], [-10.037, 1.422, 2.007], [-4.015, 0.0, 2.007], [-6.022, 1.422, 2.007], [0.0, 0.0, 2.007], [-2.007, 1.422, 2.007], [-10.037, 2.833, 4.015], [-6.022, 2.833, 4.015], [-2.007, 2.833, 4.015], [-8.029, 4.245, 4.015], [-4.015, 4.245, 4.015], [0.0, 4.245, 4.015], [-8.029, 0.0, 6.022], [-10.037, 1.422, 6.022], [-4.015, 0.0, 6.022], [-6.022, 1.422, 6.022], [0.0, 0.0, 6.022], [-2.007, 1.422, 6.022], [-12.027, 4.175, 7.922], [-4.033, 4.22, 7.974], [-8.037, 4.259, 8.026], [-2.02, 2.836, 8.061], [-9.987, 2.782, 8.098], [-6.064, 2.826, 8.056], [-12.026, 5.835, 9.676], [-4.066, 5.872, 9.77], [-7.988, 5.445, 10.172], [-2.011, 1.475, 10.159], [-10.013, 1.426, 10.18], [-6.096, 1.49, 10.112], [-0.152, 4.095, 11.447], [-3.817, 4.055, 11.512], [-8.203, 5.259, 12.89], [-1.94, 5.609, 12.71], [-10.74, 2.368, 12.713], [-5.486, 2.451, 12.631], [-1.735, 2.651, 13.052], [-8.121, 2.444, 13.218], [-10.99, 5.254, 13.29], [-5.29, 5.3, 13.076], [-3.74, 1.233, 14.136], [-0.317, 1.173, 14.485], [-3.51, 3.882, 14.061], [-9.55, 3.851, 14.682], [-6.716, 3.943, 14.573], [-9.547, 1.051, 14.728], [-0.367, 3.842, 14.678], [-6.673, 0.974, 14.596], [-2.015, 5.322, 15.829], [-11.076, 2.463, 16.243], [-5.063, 2.468, 15.938], [-2.193, 2.476, 15.896], [-4.901, 5.287, 15.946], [-11.066, 5.311, 16.292], [-8.029, 2.45, 16.306], [-8.045, 5.277, 16.242], [-0.793, 1.109, 17.57], [-9.56, 3.862, 17.85], [-6.344, 0.938, 17.608], [-3.55, 3.851, 17.68], [-3.531, 1.044, 17.645], [-0.772, 3.826, 17.573], [-9.519, 1.025, 17.862], [-6.313, 3.932, 17.593], [-2.105, 2.456, 19.308], [-11.156, 5.279, 19.282], [-7.993, 2.441, 19.342], [-5.007, 5.277, 19.326], [-5.06, 2.439, 19.29], [-2.079, 5.288, 19.284], [-11.199, 2.444, 19.236], [-7.909, 5.27, 19.297], [-0.58, 3.873, 20.911], [-9.573, 0.996, 20.771], [-6.506, 3.826, 20.976], [-3.613, 1.028, 20.918], [-3.601, 3.857, 20.908], [-0.572, 1.012, 20.904], [-9.563, 3.899, 20.776], [-6.499, 1.051, 20.995]]}}, {"contact_face": "(100)", "contact_strains_percent": [5.4, -0.8], "area_angstrom2": 113.8, "formula": "Al35As70Ga60Hf24Ni54", "electron_barrier_eV": 0.83, "hole_barrier_eV": 0.91, "interface_energy_J_per_m2": 0.99, "k_mesh": [4, 2, 1], "largest_force_eV_per_angstrom": 0.082, "relaxation_settled": true, "thickest_mixed_layer_angstrom": 0.3, "contact_atoms": 102, "contact_atoms_over_3.6_angstrom_from_the_semiconductors": 59, "structure_from_the_learned_potential": {"lattice_angstrom": [[-8.029, 5.667, 0.0], [-4.015, -11.333, 0.0], [5.011, 1.58, 40.641]], "species": ["Ni", "Ni", "Ni", "Ni", "Ni", "Ni", "Ni", "Ni", "Ni", "Ni", "Ni", "Ni", "Ga", "Ga", "Ga", "Hf", "Hf", "Ga", "Ga", "Ga", "Hf", "Hf", "Hf", "Hf", "Ni", "Ni", "Ni", "Ni", "Ni", "Ni", "Ni", "Ni", "Ni", "As", "As", "Al", "Al", "As", "Al", "Al", "Al", "As", "As", "As", "Ga", "As", "Ga", "As", "As", "As", "Ga", "Ga", "Ga", "Al", "Al", "Al", "Al", "Al", "As", "As", "As", "As", "As", "Ga", "As", "Ga", "As", "Ga", "As", "Ga", "As", "Ga", "As", "Al", "Al", "Al", "Al", "Al", "As", "As", "As", "As", "As", "Ga", "As", "Ga", "As", "Ga", "As", "Ga", "As", "Ga", "As", "Al", "Al", "Al", "Al", "Al", "As", "As", "As", "As", "As", "Ga", "As", "Ga", "As", "Ga", "As", "Ga", "As", "Ga", "As", "Al", "Al", "Al", "Al", "Al", "As", "As", "As", "As", "As", "Ga", "As", "Ga", "As", "Ga", "As", "Ga", "As", "Ga", "As", "As", "As", "As", "As", "As", "Al", "Al", "Al", "Al", "Al", "Ga", "Ga", "Ga", "Ga", "As", "Ga", "As", "As", "As", "As", "As", "As", "As", "As", "Al", "Al", "Al", "Al", "As", "Al", "Ga", "As", "As", "Ga", "Ga", "Ga", "As", "As", "As", "Ga", "Ni", "Ni", "Ni", "Ni", "Ni", "Ga", "Ni", "Ni", "Ni", "Ni", "Hf", "Hf", "Hf", "Hf", "Hf", "Ga", "Ga", "Ga", "Hf", "Ga", "Ga", "Ga", "Ni", "Ni", "Ni", "Ni", "Ni", "Ni", "Ni", "Ni", "Ni", "Ni", "Ni", "Ni", "Ga", "Ga", "Ga", "Ga", "Ga", "Ga", "Hf", "Hf", "Hf", "Hf", "Hf", "Hf", "Ni", "Ni", "Ni", "Ni", "Ni", "Ni", "Ni", "Ni", "Ni", "Ni", "Ni", "Ni", "Ga", "Ga", "Ga", "Ga", "Ga", "Ga", "Hf", "Hf", "Hf", "Hf", "Hf", "Hf"], "cartesian_positions_angstrom": [[-7.065, -7.921, -16.419], [-0.832, -0.323, -16.527], [-2.1, -3.022, -16.443], [-3.084, -5.799, -16.37], [-7.96, -1.121, -16.285], [-4.963, -2.081, -16.33], [-7.02, 1.523, -16.246], [-5.649, -4.928, -16.262], [-4.373, 0.606, -16.196], [-9.05, -3.48, -15.964], [-3.655, -8.472, -16.145], [-6.358, 4.342, -16.158], [-3.064, -1.146, -15.09], [-10.898, -4.819, -14.932], [-9.022, 0.864, -15.03], [-1.86, 1.493, -14.989], [-8.098, -5.768, -15.087], [-6.688, -3.141, -15.013], [-5.242, -6.931, -14.974], [-5.163, 2.572, -14.936], [-8.302, 3.626, -14.631], [-3.78, -4.077, -14.536], [-6.16, -0.324, -14.497], [-10.015, -1.75, -14.399], [-7.246, -7.935, -13.66], [-3.992, 0.796, -13.574], [-4.172, -8.473, -13.472], [-6.024, -5.081, -13.551], [-6.015, 4.479, -13.489], [-4.17, -10.86, -13.063], [-8.24, -3.581, -13.306], [-2.138, -0.777, -12.975], [-9.92, 0.455, -12.887], [-4.03, -6.254, -12.555], [-8.017, -1.208, -12.45], [-10.364, -3.902, -12.318], [-5.179, 2.468, -12.312], [-8.028, -5.986, -12.379], [-6.076, -9.531, -12.229], [-6.053, -3.027, -12.25], [-2.049, -2.952, -12.203], [-4.272, -1.15, -12.158], [-7.884, 4.156, -11.95], [-5.978, 1.485, -10.136], [-7.99, -0.026, -10.22], [-1.989, -4.266, -10.112], [-4.064, -5.604, -10.101], [-5.995, -4.093, -10.002], [-10.086, -4.243, -9.921], [-2.024, 1.281, -9.883], [-7.995, -5.497, -9.946], [-4.092, -0.059, -9.915], [-8.005, 5.596, -9.865], [-2.003, -2.877, -8.041], [-5.992, 2.81, -8.052], [-6.012, -8.484, -8.009], [-10.048, -2.757, -7.996], [-6.05, -2.79, -7.969], [-8.027, -1.361, -8.102], [-4.033, -7.049, -8.093], [-8.014, -7.087, -8.075], [-4.013, -1.483, -7.969], [-8.021, 4.148, -7.944], [-8.029, -5.667, -6.022], [-6.022, 1.422, -6.022], [-8.029, 0.0, -6.022], [-10.037, -4.245, -6.022], [-4.015, -5.667, -6.022], [-6.022, -9.911, -6.022], [-4.015, 0.0, -6.022], [-6.022, -4.245, -6.022], [0.0, 0.0, -6.022], [-2.007, -4.245, -6.022], [-6.022, 2.833, -4.015], [-10.037, -2.833, -4.015], [-6.022, -8.5, -4.015], [-6.022, -2.833, -4.015], [-2.007, -2.833, -4.015], [-8.029, -7.089, -4.015], [-8.029, -1.422, -4.015], [-4.015, -7.089, -4.015], [-4.015, -1.422, -4.015], [-8.029, 4.245, -4.015], [-8.029, -5.667, -2.007], [-6.022, 1.422, -2.007], [-8.029, 0.0, -2.007], [-10.037, -4.245, -2.007], [-4.015, -5.667, -2.007], [-6.022, -9.911, -2.007], [-4.015, 0.0, -2.007], [-6.022, -4.245, -2.007], [0.0, 0.0, -2.007], [-2.007, -4.245, -2.007], [-6.022, 2.833, 0.0], [-10.037, -2.833, 0.0], [-6.022, -8.5, 0.0], [-6.022, -2.833, 0.0], [-2.007, -2.833, 0.0], [-8.029, -7.089, 0.0], [-8.029, -1.422, 0.0], [-4.015, -7.089, 0.0], [-4.015, -1.422, 0.0], [-8.029, 4.245, 0.0], [-8.029, -5.667, 2.007], [-6.022, 1.422, 2.007], [-8.029, 0.0, 2.007], [-10.037, -4.245, 2.007], [-4.015, -5.667, 2.007], [-6.022, -9.911, 2.007], [-4.015, 0.0, 2.007], [-6.022, -4.245, 2.007], [0.0, 0.0, 2.007], [-2.007, -4.245, 2.007], [-6.022, 2.833, 4.015], [-10.037, -2.833, 4.015], [-6.022, -8.5, 4.015], [-6.022, -2.833, 4.015], [-2.007, -2.833, 4.015], [-8.029, -7.089, 4.015], [-8.029, -1.422, 4.015], [-4.015, -7.089, 4.015], [-4.015, -1.422, 4.015], [-8.029, 4.245, 4.015], [-8.029, -5.667, 6.022], [-6.022, 1.422, 6.022], [-8.029, 0.0, 6.022], [-10.037, -4.245, 6.022], [-4.015, -5.667, 6.022], [-6.022, -9.911, 6.022], [-4.015, 0.0, 6.022], [-6.022, -4.245, 6.022], [0.0, 0.0, 6.022], [-2.007, -4.245, 6.022], [-4.04, -1.446, 8.015], [-8.04, 4.231, 8.023], [-8.032, -1.424, 8.028], [-8.018, -7.096, 8.034], [-4.002, -7.093, 8.039], [-6.013, -8.498, 8.017], [-6.024, 2.848, 8.019], [-2.026, -2.841, 8.041], [-10.028, -2.846, 8.04], [-6.035, -2.856, 8.042], [-4.061, 0.029, 9.964], [-8.033, 0.067, 9.974], [-8.014, 5.665, 10.012], [-4.022, -5.666, 10.045], [-2.024, 1.359, 9.966], [-8.008, -5.718, 10.071], [-6.038, 1.461, 10.037], [-9.992, -4.292, 10.047], [-6.022, -4.266, 10.081], [-2.034, -4.227, 10.097], [-4.054, -7.309, 11.9], [-8.025, -1.401, 11.923], [-4.05, -1.277, 12.016], [-8.004, 4.271, 12.028], [-6.107, -8.663, 11.992], [-2.057, -2.679, 12.01], [-5.985, -2.746, 11.992], [-9.989, -2.87, 12.029], [-8.013, -7.132, 12.09], [-6.023, 2.816, 12.094], [-7.74, -0.412, 14.095], [-2.209, 1.456, 14.183], [-6.002, 1.503, 14.258], [-4.227, -7.053, 14.276], [-7.837, 5.129, 14.337], [-4.009, -0.331, 14.35], [-5.927, -3.542, 14.332], [-9.89, -3.683, 14.375], [-2.241, -3.268, 14.409], [-8.124, -6.568, 14.527], [-4.048, -9.58, 15.008], [-3.895, -4.745, 15.023], [-6.017, -5.706, 15.152], [-6.018, 3.662, 15.246], [-8.21, 2.787, 15.269], [-9.961, -0.383, 15.332], [-4.041, -2.346, 15.632], [-7.976, -4.256, 15.574], [-6.019, -8.094, 15.67], [-6.608, -1.735, 15.762], [-4.179, 2.217, 16.524], [-10.228, -5.326, 16.571], [-1.852, -1.43, 16.695], [-7.616, 0.557, 16.683], [-4.019, -7.075, 17.02], [-8.753, -2.442, 16.947], [-4.871, -0.627, 17.098], [-7.13, -6.312, 17.088], [-5.869, -3.667, 17.107], [-4.991, -9.894, 17.155], [-2.993, -4.266, 17.147], [-7.054, 3.294, 17.289], [-9.569, -0.403, 17.95], [-8.39, -4.52, 18.201], [-6.388, -8.245, 18.308], [-3.659, -2.346, 18.417], [-5.825, 1.36, 18.46], [-2.959, 0.432, 18.396], [-9.003, -7.285, 18.427], [-9.079, 2.342, 18.415], [-6.939, -1.402, 18.406], [-10.928, -3.465, 18.447], [-8.058, 5.167, 18.526], [-4.973, -5.403, 18.71], [-1.92, -1.457, 19.885], [-7.956, 0.423, 19.797], [-5.946, -3.352, 19.927], [-3.967, -7.223, 19.913], [-10.039, -5.322, 19.852], [-4.005, 2.256, 19.917], [-7.082, -6.184, 19.898], [-5.004, -9.907, 19.934], [-6.995, 3.216, 19.994], [-4.913, -0.593, 19.951], [-2.88, -4.509, 19.893], [-8.968, -2.431, 19.806], [-5.071, -5.258, 21.35], [-10.94, -3.293, 21.263], [-9.015, -7.108, 21.403], [-2.91, 0.394, 21.394], [-9.02, 2.267, 21.329], [-7.018, -1.49, 21.26], [-8.105, 5.145, 21.409], [-6.014, 1.266, 21.367], [-3.816, -2.556, 21.236], [-9.992, -0.717, 21.503], [-7.825, -4.229, 21.444], [-6.108, -8.085, 21.415], [-2.942, -4.396, 22.76], [-8.89, -2.459, 22.808], [-7.016, -6.282, 22.859], [-5.052, -10.011, 22.88], [-7.02, 3.294, 22.852], [-4.944, -0.486, 22.87], [-4.037, 2.267, 22.828], [-2.034, -1.56, 22.879], [-7.994, 0.363, 22.807], [-5.812, -3.285, 22.898], [-4.068, -7.176, 22.829], [-10.042, -5.153, 22.769]]}, "structure_relaxed_in_r2scan": {"lattice_angstrom": [[-8.029, 5.667, 0.0], [-4.015, -11.333, 0.0], [5.027, 1.564, 40.596]], "species": ["Ni", "Ni", "Ni", "Ni", "Ni", "Ni", "Ni", "Ni", "Ni", "Ni", "Ni", "Ni", "Ga", "Ga", "Ga", "Hf", "Hf", "Ga", "Ga", "Ga", "Hf", "Hf", "Hf", "Hf", "Ni", "Ni", "Ni", "Ni", "Ni", "Ni", "Ni", "Ni", "Ni", "As", "As", "Al", "Al", "As", "Al", "Al", "Al", "As", "As", "As", "Ga", "As", "Ga", "As", "As", "As", "Ga", "Ga", "Ga", "Al", "Al", "Al", "Al", "Al", "As", "As", "As", "As", "As", "Ga", "As", "Ga", "As", "Ga", "As", "Ga", "As", "Ga", "As", "Al", "Al", "Al", "Al", "Al", "As", "As", "As", "As", "As", "Ga", "As", "Ga", "As", "Ga", "As", "Ga", "As", "Ga", "As", "Al", "Al", "Al", "Al", "Al", "As", "As", "As", "As", "As", "Ga", "As", "Ga", "As", "Ga", "As", "Ga", "As", "Ga", "As", "Al", "Al", "Al", "Al", "Al", "As", "As", "As", "As", "As", "Ga", "As", "Ga", "As", "Ga", "As", "Ga", "As", "Ga", "As", "As", "As", "As", "As", "As", "Al", "Al", "Al", "Al", "Al", "Ga", "Ga", "Ga", "Ga", "As", "Ga", "As", "As", "As", "As", "As", "As", "As", "As", "Al", "Al", "Al", "Al", "As", "Al", "Ga", "As", "As", "Ga", "Ga", "Ga", "As", "As", "As", "Ga", "Ni", "Ni", "Ni", "Ni", "Ni", "Ga", "Ni", "Ni", "Ni", "Ni", "Hf", "Hf", "Hf", "Hf", "Hf", "Ga", "Ga", "Ga", "Hf", "Ga", "Ga", "Ga", "Ni", "Ni", "Ni", "Ni", "Ni", "Ni", "Ni", "Ni", "Ni", "Ni", "Ni", "Ni", "Ga", "Ga", "Ga", "Ga", "Ga", "Ga", "Hf", "Hf", "Hf", "Hf", "Hf", "Hf", "Ni", "Ni", "Ni", "Ni", "Ni", "Ni", "Ni", "Ni", "Ni", "Ni", "Ni", "Ni", "Ga", "Ga", "Ga", "Ga", "Ga", "Ga", "Hf", "Hf", "Hf", "Hf", "Hf", "Hf"], "cartesian_positions_angstrom": [[-7.108, -7.926, -16.365], [-0.802, -0.297, -16.524], [-2.121, -3.037, -16.425], [-3.093, -5.785, -16.36], [-7.958, -1.119, -16.248], [-4.968, -2.063, -16.331], [-7.014, 1.507, -16.229], [-5.728, -4.962, -16.263], [-4.321, 0.622, -16.202], [-9.062, -3.498, -15.947], [-3.644, -8.487, -16.121], [-6.312, 4.37, -16.158], [-3.066, -1.157, -15.083], [-10.899, -4.836, -14.955], [-9.028, 0.881, -14.997], [-1.868, 1.48, -14.962], [-8.109, -5.777, -15.046], [-6.709, -3.135, -15.021], [-5.253, -6.947, -14.976], [-5.178, 2.544, -14.93], [-8.282, 3.628, -14.668], [-3.814, -4.07, -14.54], [-6.159, -0.323, -14.485], [-9.995, -1.744, -14.39], [-7.286, -7.95, -13.628], [-3.993, 0.807, -13.541], [-4.162, -8.459, -13.465], [-6.014, -5.088, -13.543], [-6.041, 4.486, -13.476], [-4.184, -10.844, -13.08], [-8.213, -3.589, -13.294], [-2.133, -0.777, -12.969], [-9.92, 0.448, -12.846], [-4.02, -6.256, -12.56], [-7.989, -1.19, -12.464], [-10.351, -3.92, -12.346], [-5.202, 2.467, -12.312], [-8.025, -5.983, -12.373], [-6.062, -9.504, -12.207], [-6.056, -3.03, -12.253], [-1.992, -2.97, -12.239], [-4.27, -1.174, -12.167], [-7.921, 4.165, -11.947], [-5.986, 1.491, -10.135], [-7.986, -0.039, -10.221], [-1.992, -4.276, -10.13], [-4.072, -5.624, -10.118], [-5.996, -4.096, -10.002], [-10.108, -4.247, -9.928], [-2.031, 1.283, -9.869], [-8.007, -5.492, -9.949], [-4.093, -0.064, -9.928], [-8.018, 5.594, -9.864], [-2.0, -2.884, -8.059], [-5.985, 2.812, -8.055], [-6.014, -8.481, -8.008], [-10.052, -2.764, -8.009], [-6.044, -2.791, -7.976], [-8.028, -1.363, -8.088], [-4.034, -7.046, -8.081], [-8.014, -7.076, -8.064], [-4.007, -1.477, -7.967], [-8.019, 4.147, -7.939], [-8.029, -5.667, -6.022], [-6.022, 1.422, -6.022], [-8.029, 0.0, -6.022], [-10.037, -4.245, -6.022], [-4.015, -5.667, -6.022], [-6.022, -9.911, -6.022], [-4.015, 0.0, -6.022], [-6.022, -4.245, -6.022], [0.0, 0.0, -6.022], [-2.007, -4.245, -6.022], [-6.022, 2.833, -4.015], [-10.037, -2.833, -4.015], [-6.022, -8.5, -4.015], [-6.022, -2.833, -4.015], [-2.007, -2.833, -4.015], [-8.029, -7.089, -4.015], [-8.029, -1.422, -4.015], [-4.015, -7.089, -4.015], [-4.015, -1.422, -4.015], [-8.029, 4.245, -4.015], [-8.029, -5.667, -2.007], [-6.022, 1.422, -2.007], [-8.029, 0.0, -2.007], [-10.037, -4.245, -2.007], [-4.015, -5.667, -2.007], [-6.022, -9.911, -2.007], [-4.015, 0.0, -2.007], [-6.022, -4.245, -2.007], [0.0, 0.0, -2.007], [-2.007, -4.245, -2.007], [-6.022, 2.833, 0.0], [-10.037, -2.833, 0.0], [-6.022, -8.5, 0.0], [-6.022, -2.833, 0.0], [-2.007, -2.833, 0.0], [-8.029, -7.089, 0.0], [-8.029, -1.422, 0.0], [-4.015, -7.089, 0.0], [-4.015, -1.422, 0.0], [-8.029, 4.245, 0.0], [-8.029, -5.667, 2.007], [-6.022, 1.422, 2.007], [-8.029, 0.0, 2.007], [-10.037, -4.245, 2.007], [-4.015, -5.667, 2.007], [-6.022, -9.911, 2.007], [-4.015, 0.0, 2.007], [-6.022, -4.245, 2.007], [0.0, 0.0, 2.007], [-2.007, -4.245, 2.007], [-6.022, 2.833, 4.015], [-10.037, -2.833, 4.015], [-6.022, -8.5, 4.015], [-6.022, -2.833, 4.015], [-2.007, -2.833, 4.015], [-8.029, -7.089, 4.015], [-8.029, -1.422, 4.015], [-4.015, -7.089, 4.015], [-4.015, -1.422, 4.015], [-8.029, 4.245, 4.015], [-8.029, -5.667, 6.022], [-6.022, 1.422, 6.022], [-8.029, 0.0, 6.022], [-10.037, -4.245, 6.022], [-4.015, -5.667, 6.022], [-6.022, -9.911, 6.022], [-4.015, 0.0, 6.022], [-6.022, -4.245, 6.022], [0.0, 0.0, 6.022], [-2.007, -4.245, 6.022], [-4.037, -1.443, 8.007], [-8.036, 4.245, 8.019], [-8.036, -1.417, 8.021], [-8.02, -7.084, 8.032], [-4.005, -7.088, 8.032], [-6.017, -8.494, 8.026], [-6.022, 2.854, 8.022], [-2.02, -2.837, 8.048], [-10.03, -2.847, 8.059], [-6.037, -2.851, 8.045], [-4.064, 0.031, 9.956], [-8.03, 0.072, 9.972], [-8.008, 5.675, 10.015], [-4.032, -5.666, 10.042], [-2.028, 1.361, 9.975], [-8.019, -5.713, 10.079], [-6.037, 1.469, 10.036], [-9.997, -4.276, 10.08], [-6.029, -4.271, 10.069], [-2.039, -4.229, 10.096], [-4.075, -7.319, 11.87], [-8.014, -1.409, 11.896], [-4.049, -1.279, 11.999], [-8.003, 4.279, 12.017], [-6.129, -8.667, 12.021], [-2.049, -2.676, 12.013], [-5.984, -2.755, 11.99], [-9.997, -2.843, 12.086], [-8.017, -7.121, 12.09], [-6.02, 2.828, 12.099], [-7.74, -0.429, 14.082], [-2.254, 1.463, 14.246], [-5.995, 1.498, 14.237], [-4.334, -7.018, 14.226], [-7.796, 5.092, 14.347], [-4.048, -0.328, 14.338], [-5.922, -3.518, 14.344], [-9.915, -3.385, 14.538], [-2.226, -3.251, 14.424], [-8.118, -6.555, 14.558], [-4.072, -9.61, 14.986], [-3.848, -4.77, 14.961], [-6.019, -5.651, 15.17], [-5.997, 3.637, 15.244], [-8.214, 2.805, 15.276], [-9.93, -0.445, 15.26], [-4.042, -2.345, 15.619], [-8.009, -4.262, 15.594], [-6.01, -8.046, 15.692], [-6.504, -1.659, 15.74], [-4.166, 2.243, 16.576], [-10.217, -5.348, 16.572], [-1.828, -1.41, 16.677], [-7.586, 0.588, 16.666], [-3.934, -7.149, 16.965], [-8.641, -2.391, 16.926], [-4.82, -0.606, 17.114], [-7.115, -6.303, 17.111], [-5.882, -3.651, 17.093], [-5.013, -9.902, 17.144], [-3.014, -4.277, 17.103], [-7.037, 3.298, 17.291], [-9.581, -0.401, 17.876], [-8.377, -4.493, 18.195], [-6.265, -8.17, 18.377], [-3.648, -2.355, 18.368], [-5.827, 1.345, 18.481], [-2.937, 0.45, 18.398], [-8.977, -7.302, 18.428], [-9.091, 2.319, 18.378], [-6.876, -1.383, 18.404], [-10.958, -3.534, 18.45], [-8.061, 5.15, 18.508], [-5.024, -5.495, 18.625], [-1.924, -1.483, 19.87], [-7.993, 0.403, 19.782], [-5.934, -3.371, 19.894], [-3.991, -7.258, 19.882], [-10.028, -5.333, 19.843], [-3.989, 2.258, 19.894], [-7.119, -6.164, 19.912], [-4.985, -9.94, 19.932], [-7.037, 3.192, 19.986], [-4.872, -0.607, 19.94], [-2.909, -4.554, 19.83], [-9.003, -2.418, 19.755], [-5.053, -5.274, 21.295], [-10.945, -3.295, 21.273], [-9.072, -7.17, 21.346], [-2.9, 0.408, 21.348], [-9.081, 2.198, 21.316], [-7.014, -1.501, 21.19], [-8.064, 5.13, 21.426], [-5.994, 1.252, 21.365], [-3.806, -2.621, 21.233], [-10.012, -0.697, 21.504], [-7.843, -4.18, 21.408], [-6.093, -8.08, 21.378], [-2.967, -4.41, 22.76], [-8.908, -2.457, 22.793], [-7.026, -6.29, 22.826], [-5.027, -10.013, 22.863], [-7.049, 3.258, 22.846], [-4.913, -0.498, 22.859], [-4.028, 2.259, 22.81], [-2.022, -1.553, 22.83], [-7.976, 0.322, 22.793], [-5.821, -3.283, 22.845], [-4.083, -7.177, 22.814], [-10.002, -5.173, 22.739]]}}, {"contact_face": "(110)", "contact_strains_percent": [-5.8, -5.9], "area_angstrom2": 45.5, "formula": "Al14As30Ga28Hf12Ni24", "electron_barrier_eV": 0.38, "hole_barrier_eV": 1.36, "interface_energy_J_per_m2": 0.34, "k_mesh": [4, 4, 1], "largest_force_eV_per_angstrom": 0.096, "relaxation_settled": true, "thickest_mixed_layer_angstrom": 0.0, "contact_atoms": 48, "contact_atoms_over_3.6_angstrom_from_the_semiconductors": 32, "structure_from_the_learned_potential": {"lattice_angstrom": [[4.015, 5.667, 0.0], [-4.015, 5.667, 0.0], [-2.02, 3.211, 44.008]], "species": ["Ni", "Ni", "Ga", "Ga", "Hf", "Hf", "Ni", "Ni", "Ni", "Ni", "Ga", "Ga", "Hf", "Hf", "Ni", "Ni", "As", "As", "Ga", "Ga", "Al", "Al", "As", "As", "As", "As", "Ga", "Ga", "Al", "Al", "As", "As", "Ga", "As", "Ga", "As", "Al", "Al", "As", "As", "Ga", "As", "Ga", "As", "Al", "Al", "As", "As", "Ga", "As", "Ga", "As", "Al", "Al", "As", "As", "Ga", "As", "Ga", "As", "As", "As", "Al", "Al", "Ga", "Ga", "As", "As", "As", "As", "Al", "Al", "Ga", "Ga", "As", "As", "Ni", "Ni", "Hf", "Hf", "Ga", "Ga", "Ni", "Ni", "Ni", "Ni", "Hf", "Hf", "Ga", "Ga", "Ni", "Ni", "Ni", "Ni", "Ga", "Ga", "Hf", "Hf", "Ni", "Ni", "Ni", "Ni", "Ga", "Ga", "Hf", "Hf", "Ni", "Ni"], "cartesian_positions_angstrom": [[0.012, 0.576, -18.884], [0.01, 6.188, -18.886], [-1.997, 7.54, -18.59], [2.018, 7.541, -18.578], [2.035, 4.813, -18.232], [-2.01, 4.799, -18.26], [0.011, 3.227, -18.629], [0.007, 8.848, -18.578], [-1.991, 8.626, -16.358], [2.018, 8.629, -16.36], [0.011, 4.216, -16.306], [0.015, 9.884, -16.277], [0.011, 1.339, -16.396], [0.008, 6.996, -16.394], [-1.99, 5.308, -15.459], [2.021, 5.307, -15.457], [-2.01, 7.403, -14.342], [2.005, 7.404, -14.344], [0.007, 5.485, -14.019], [0.009, 11.167, -14.012], [-1.998, 8.47, -12.086], [2.014, 8.47, -12.087], [0.008, 9.885, -11.978], [0.008, 4.213, -11.977], [-2.003, 7.076, -10.074], [2.013, 7.076, -10.074], [0.004, 11.333, -9.984], [0.005, 5.667, -9.987], [-2.005, 8.489, -8.032], [2.009, 8.489, -8.032], [0.002, 9.894, -8.023], [0.002, 4.228, -8.026], [4.015, 5.667, -6.022], [-2.007, 7.089, -6.022], [0.0, 5.667, -6.022], [2.007, 7.089, -6.022], [2.007, 2.833, -4.015], [2.007, 8.5, -4.015], [0.0, 9.911, -4.015], [0.0, 4.245, -4.015], [4.015, 5.667, -2.007], [-2.007, 7.089, -2.007], [0.0, 5.667, -2.007], [2.007, 7.089, -2.007], [-2.007, 8.5, 0.0], [2.007, 8.5, 0.0], [0.0, 9.911, 0.0], [0.0, 4.245, 0.0], [4.015, 5.667, 2.007], [-2.007, 7.089, 2.007], [0.0, 5.667, 2.007], [2.007, 7.089, 2.007], [-2.007, 8.5, 4.015], [2.007, 8.5, 4.015], [0.0, 9.911, 4.015], [0.0, 4.245, 4.015], [4.015, 5.667, 6.022], [-2.007, 7.089, 6.022], [0.0, 5.667, 6.022], [2.007, 7.089, 6.022], [-0.003, 4.223, 8.02], [-0.003, 9.89, 8.021], [-2.01, 8.487, 8.03], [2.004, 8.487, 8.031], [-0.005, 5.662, 9.984], [-0.004, 11.329, 9.985], [-2.011, 7.07, 10.07], [2.003, 7.07, 10.072], [-0.006, 9.882, 11.982], [-0.005, 4.218, 11.982], [2.003, 8.468, 12.08], [-2.014, 8.467, 12.078], [-0.005, 5.499, 14.018], [-0.007, 11.153, 14.025], [-2.018, 7.404, 14.334], [1.996, 7.409, 14.339], [-2.013, 5.315, 15.449], [2.005, 5.317, 15.45], [-0.009, 1.371, 16.384], [-0.007, 7.043, 16.384], [-0.006, 4.251, 16.313], [-0.004, 9.92, 16.339], [-2.015, 8.657, 16.331], [2.003, 8.656, 16.346], [-0.008, 3.199, 18.698], [-0.004, 8.901, 18.729], [1.993, 4.775, 18.263], [-1.997, 4.795, 18.261], [-2.009, 7.577, 18.547], [2.0, 7.573, 18.568], [-0.004, 0.518, 18.831], [-0.002, 6.222, 18.835], [-2.012, 6.121, 20.498], [2.003, 6.019, 20.466], [-0.012, 10.39, 20.862], [0.003, 4.716, 20.812], [0.049, 7.56, 21.097], [-0.057, 1.897, 21.083], [2.005, 3.366, 20.548], [-2.016, 3.491, 20.491], [-0.004, 9.315, 23.343], [-0.002, 3.573, 23.35], [-2.008, 7.943, 23.148], [2.003, 7.932, 23.25], [-1.976, 5.155, 22.923], [1.974, 5.164, 22.937], [0.005, 0.952, 23.599], [-0.01, 6.692, 23.638]]}, "structure_relaxed_in_r2scan": {"lattice_angstrom": [[4.015, 5.667, 0.0], [-4.015, 5.667, 0.0], [-2.02, 3.192, 43.986]], "species": ["Ni", "Ni", "Ga", "Ga", "Hf", "Hf", "Ni", "Ni", "Ni", "Ni", "Ga", "Ga", "Hf", "Hf", "Ni", "Ni", "As", "As", "Ga", "Ga", "Al", "Al", "As", "As", "As", "As", "Ga", "Ga", "Al", "Al", "As", "As", "Ga", "As", "Ga", "As", "Al", "Al", "As", "As", "Ga", "As", "Ga", "As", "Al", "Al", "As", "As", "Ga", "As", "Ga", "As", "Al", "Al", "As", "As", "Ga", "As", "Ga", "As", "As", "As", "Al", "Al", "Ga", "Ga", "As", "As", "As", "As", "Al", "Al", "Ga", "Ga", "As", "As", "Ni", "Ni", "Hf", "Hf", "Ga", "Ga", "Ni", "Ni", "Ni", "Ni", "Hf", "Hf", "Ga", "Ga", "Ni", "Ni", "Ni", "Ni", "Ga", "Ga", "Hf", "Hf", "Ni", "Ni", "Ni", "Ni", "Ga", "Ga", "Hf", "Hf", "Ni", "Ni"], "cartesian_positions_angstrom": [[0.009, 0.621, -18.872], [0.006, 6.169, -18.828], [-2.003, 7.537, -18.6], [2.017, 7.543, -18.579], [2.059, 4.804, -18.253], [-2.043, 4.782, -18.282], [0.015, 3.206, -18.629], [0.0, 8.766, -18.522], [-1.996, 8.662, -16.344], [2.012, 8.663, -16.338], [0.006, 4.284, -16.386], [0.011, 9.946, -16.307], [0.007, 1.379, -16.385], [0.007, 7.03, -16.37], [-1.994, 5.308, -15.387], [2.013, 5.31, -15.388], [-2.009, 7.415, -14.35], [2.014, 7.416, -14.348], [0.008, 5.47, -14.03], [0.008, 11.18, -14.011], [-2.0, 8.466, -12.11], [2.01, 8.467, -12.109], [0.005, 9.885, -11.971], [0.005, 4.208, -11.97], [-2.004, 7.075, -10.07], [2.01, 7.075, -10.07], [0.003, 11.327, -9.998], [0.003, 5.66, -10.0], [-2.005, 8.485, -8.05], [2.009, 8.485, -8.049], [0.002, 9.903, -8.012], [0.002, 4.236, -8.014], [4.015, 5.667, -6.022], [-2.007, 7.089, -6.022], [0.0, 5.667, -6.022], [2.007, 7.089, -6.022], [2.007, 2.833, -4.015], [2.007, 8.5, -4.015], [0.0, 9.911, -4.015], [0.0, 4.245, -4.015], [4.015, 5.667, -2.007], [-2.007, 7.089, -2.007], [0.0, 5.667, -2.007], [2.007, 7.089, -2.007], [-2.007, 8.5, 0.0], [2.007, 8.5, 0.0], [0.0, 9.911, 0.0], [0.0, 4.245, 0.0], [4.015, 5.667, 2.007], [-2.007, 7.089, 2.007], [0.0, 5.667, 2.007], [2.007, 7.089, 2.007], [-2.007, 8.5, 4.015], [2.007, 8.5, 4.015], [0.0, 9.911, 4.015], [0.0, 4.245, 4.015], [4.015, 5.667, 6.022], [-2.007, 7.089, 6.022], [0.0, 5.667, 6.022], [2.007, 7.089, 6.022], [-0.002, 4.239, 8.015], [-0.003, 9.905, 8.016], [-2.01, 8.488, 8.045], [2.005, 8.488, 8.047], [-0.004, 5.661, 10.003], [-0.005, 11.327, 10.005], [-2.012, 7.076, 10.06], [2.003, 7.077, 10.066], [-0.007, 9.882, 11.979], [-0.005, 4.219, 11.977], [2.003, 8.47, 12.102], [-2.014, 8.467, 12.093], [-0.006, 5.514, 14.02], [-0.008, 11.158, 14.034], [-2.021, 7.41, 14.318], [1.994, 7.423, 14.337], [-2.015, 5.325, 15.392], [2.005, 5.332, 15.392], [-0.004, 1.399, 16.386], [-0.013, 7.072, 16.387], [-0.009, 4.299, 16.346], [-0.004, 9.97, 16.392], [-2.016, 8.686, 16.281], [2.001, 8.679, 16.322], [-0.014, 3.179, 18.693], [0.001, 8.908, 18.74], [1.978, 4.781, 18.244], [-1.991, 4.81, 18.253], [-2.009, 7.606, 18.546], [1.995, 7.601, 18.591], [-0.01, 0.551, 18.818], [-0.004, 6.281, 18.837], [-2.012, 6.122, 20.49], [2.0, 6.007, 20.451], [-0.015, 10.409, 20.854], [0.003, 4.728, 20.781], [0.052, 7.582, 21.103], [-0.064, 1.914, 21.083], [2.004, 3.404, 20.545], [-2.018, 3.526, 20.52], [-0.004, 9.253, 23.338], [-0.006, 3.5, 23.344], [-2.011, 7.904, 23.157], [2.001, 7.888, 23.279], [-1.972, 5.116, 22.892], [1.961, 5.115, 22.932], [-0.003, 0.917, 23.554], [-0.01, 6.669, 23.6]]}}], "notes_on_the_results": {"notes": ["the search could add or remove atoms at the chemical potentials given, as if from a reservoir, and the interface energy includes what that gained; had the two crystals been their only source, with pure elements left over or the alloy's proportions shifted, the same cells would give 1.00 J/m², or less if those elements reacted in turn"]}, "run_times": ["structure search with the learned potential PET-MAD, 4 runs (108 to 243 atoms): 547 to 1,267 s each on 16 vCPUs (AMD EPYC).", "r²SCAN relaxation in our DFT code, 2 runs (108 to 153 atoms): 122 to 425 s each on 16 vCPUs (AMD EPYC).", "r²SCAN single point in our DFT code (153 atoms): 904 s on 16 vCPUs (AMD EPYC).", "r²SCAN relaxation in our DFT code (243 atoms): 647 s on 60 vCPUs (Intel Xeon).", "r²SCAN single point in our DFT code (243 atoms): 419 s on 60 vCPUs (Intel Xeon).", "r²SCAN single point in our DFT code (108 atoms): 209 s on 16 vCPUs (Intel Xeon)."]}